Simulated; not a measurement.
{"formula": "Rb6Br5", "space_group": "C2/m", "property": "electric field gradients and quadrupole couplings", "method": {"name": "r²SCAN+rVV10", "program": "dft", "known_error": "In our tests on 74 crystals, none a known magnet or with a U, 83 quadrupole couplings lay typically 10% from the measured ones, but small ones can be far off, and in four salts with nearly degenerate d orbitals Fe's Mössbauer splittings were mostly 1.6 to 3 times too large."}, "notes": ["The gradients are for atoms at rest. Vzz is the tensor's principal value of largest size. A coupling is the size of eQVzz/h, for the isotope's tabulated quadrupole moment Q (Stone, IAEA, INDC(NDS)-0833, 2021). A site's number counts its element's sites in the structure's order.", "The gradients are those of the magnetic state, whose order, uneven filling of the orbitals or slight distortion can give a site a gradient or an asymmetry that the structure's symmetry forbids. Where it makes a site's atoms differ, the largest is given. An NQR line leaves out the hyperfine field of that order, which would split it.", "The remaining notes are on the crystal's structure and ground state.", "Without a U, r²SCAN+rVV10 can turn an insulating oxide or halide with moments into a metal.", "r²SCAN+rVV10 can give a metal moments that are too large, or that the real one lacks, and can choose the wrong order."], "values": {"sites": {"Rb1": {"Vzz_1e21_V_per_m2": 1.56, "asymmetry": 0.03, "isotope": "87Rb", "quadrupole_coupling_size_MHz": 5.02, "highest_NQR_line_MHz": 2.51}, "Rb2": {"Vzz_1e21_V_per_m2": 1.55, "asymmetry": 0.03, "isotope": "87Rb", "quadrupole_coupling_size_MHz": 5.01, "highest_NQR_line_MHz": 2.5}, "Br1": {"Vzz_1e21_V_per_m2": 0.15, "asymmetry": 0.62, "Vzz_axis": "at 19° to its shortest bond (to Rb)", "isotope": "79Br", "quadrupole_coupling_size_MHz": 1.14, "highest_NQR_line_MHz": 0.607}, "Br2": {"Vzz_1e21_V_per_m2": -0.08, "asymmetry": 0.73, "Vzz_axis": "towards a neighbouring Rb", "isotope": "79Br", "quadrupole_coupling_size_MHz": 0.56, "highest_NQR_line_MHz": 0.304}, "Br3": {"Vzz_1e21_V_per_m2": -0.02}}}, "structure": {"cell": {"a": 8.408, "b": 14.56, "c": 8.407, "beta": 109.51}, "sites": [["Rb", "4i", 0.2506, 0, 0.7507], ["Rb", "8j", 0.2507, 0.1663, 0.2508], ["Br", "2a", 0, 0, 0], ["Br", "4g", 0, 0.3321, 0], ["Br", "4h", 0, 0.1664, 0.5]], "relaxed_in": "r²SCAN+rVV10", "starting_structure": "a calculated one from the Alexandria database"}, "ground_state": {"method": "r²SCAN+rVV10", "program": "dft", "energy_above_hull_meV_per_atom": 33, "magnetic_order": "ferromagnetic"}, "notes_on_the_results": {"notes": ["By Löwdin's projections, Br1's p orbital along the axis of Vzz holds 1.93 electrons, and the two across it 1.93 each on average; Br2's p orbital along the axis of Vzz holds 1.93 electrons, and the two across it 1.93 each on average; Br3's p orbital along the axis of Vzz holds 1.93 electrons, and the two across it 1.93 each on average. These counts move charge from anions to cations, so they compare only between sites with like neighbours, and to about 0.03 electron. In our tests an imbalance of under 0.2 electron followed the gradient poorly.", "At Rb1 and Rb2, a coarser mesh of k-points may change the gradient by up to a quarter, or by 0.04 × 10²¹ V/m² where it is small.", "At Br3 the asymmetry comes out as 0.65, with Vzz at 28° to its shortest bond (to Rb), and 79Br's coupling and highest NQR line as 0.159 and 0.085 MHz. Only Vzz is given as a value, and it shows only that the gradient is near zero, since in a metal so small a one may be mostly the k-mesh's noise."]}, "run_times": {"this_property": ["r²SCAN+rVV10 single point with electric field gradients, 2 runs (11 atoms, spin-polarised): 77 s (192 k-points) and 97 s (448 k-points) on 16 vCPUs (Intel Xeon).", "r²SCAN+rVV10 single point (11 atoms, 192 k-points, spin-polarised): 64 s on 16 vCPUs (Intel Xeon).", "Together these used 63 vCPU-minutes."]}}